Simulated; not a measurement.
{"formula": "Co2FeSi", "space_group": "Fm-3m", "property": "relaxed structure and ground state", "method": {"name": "PBE", "program": "VASP 6.6.1", "in_general": "The crystal is relaxed with density functional theory in VASP, a plane-wave PAW code, using PBE, a GGA functional, with spin. DFT starts from a learned potential's guess (PET-MAD or PET-OMat) where that lies near the starting structure, and from the starting structure too where the guess goes far. A few collinear magnetic orders are tried wherever a moment survives, and the relaxation keeps the starting symmetry unless such an order lowers it. All this is at 0 K, for perfectly ordered crystals, without zero-point energy, spin–orbit coupling, a Hubbard U or long-range dispersion forces. VASP gives the energies, forces and stresses, and our own optimiser moves the atoms and the cell, with the stress corrected for the finite cutoff."}, "values": {"volume_Å3_per_atom": 11.13, "density_g_per_cm3": 7.53, "formation_energy_eV_per_atom": -0.354, "band_gap_eV": 0.0, "magnetic_order": "ferromagnetic", "net_spin_moment_μB_per_formula_unit": 5.5, "largest_atomic_spin_moment_μB": 2.79}, "structure": {"cell": {"a": 5.626}, "sites": [["Co", "8c", 0.25, 0.25, 0.25], ["Fe", "4a", 0, 0, 0], ["Si", "4b", 0.5, 0.5, 0.5]], "relaxed_in": "PBE", "starting_structure": "a calculated one from the Materials Project", "before_relaxation": {"space_group": "Fm-3m", "cell": {"a": 5.599}, "sites": [["Co", "8c", 0.25, 0.25, 0.25], ["Fe", "4a", 0, 0, 0], ["Si", "4b", 0.5, 0.5, 0.5]]}}, "notes_on_the_results": {"notes": ["Relaxed Co₂FeSi: space group Fm-3m, 4 atoms in the primitive cell, 11.13 Å³ per atom, 7.53 g/cm³", "Neighbours: Co has 4 Fe at 2.44 Å, 4 Si at 2.44 Å and 6 Co at 2.81 Å. Fe has 8 Co at 2.44 Å and 6 Si at 2.81 Å. Si has 8 Co at 2.44 Å and 6 Fe at 2.81 Å. The shortest Fe–Fe distance is 3.98 Å and Si–Si 3.98 Å.", "Formation energy: −0.354 eV per atom, from ferromagnetic hcp Co (space group P6_3/mmc), ferromagnetic bcc Fe (space group Im-3m) and Si (space group Fd-3m).", "Magnetism: ferromagnetic, with a net moment of 5.50 μB per formula unit (μ₀M = 1.441 T). The moments within atomic spheres, whose radii are about 0.4 of each atom's shortest bond and so grow with it, are Co 1.37, Fe 2.79 μB.", "This is the lowest state found from nine collinear starts. On the structure relaxed from parallel spins, rougher runs with fewer k-points give the states these energies in meV per Co or Fe atom, by the share of pairs that are opposed: parallel, 0; 1/4 of Co–Fe at 2.44 Å and 1/3 of Co–Co at 2.81 Å (1.0 μB on Co), +80; 1/4 of Co–Fe at 2.44 Å and half of Co–Co at 2.81 Å (1.0 μB on Co), +92. With each relaxed and with the full k-points, the best other state of short period lies 87 meV per Co or Fe atom higher. An order that turns over less often, as with two layers up and two down, or unevenly, as with one spin in four, lies closer to parallel spins, at +74 meV per Co or Fe atom with the full k-points, but isn't counted as the best other state. The list leaves out further states, from +133 up.", "Band gap (PBE): none, so it is a metal. The density of states at the Fermi level, averaged over about 0.1 eV, is 0.74 per eV per atom. Its spin polarisation is 51%, in favour of the minority spin."]}, "run_times": {"this_calculation": ["VASP, PBE single point, 11 runs: from 10 s (4 atoms, 8×8×8 k-mesh, light settings) to 2.1 min (8 atoms, 256 k-points, spin-polarised, light settings) on 16 vCPUs, summing to 10 min.", "VASP, PBE single point, 2 runs (16 atoms, spin-polarised): 3.2 min (128 k-points, light settings) and 4.8 min (280 k-points) on 32 vCPUs.", "The learned potential PET-OMat, finite-difference Hessian to precondition DFT's relaxation, 6 runs: from 6 s (4 atoms) to 8 s (8 atoms) on 4 vCPUs (Intel Xeon), summing to 44 s.", "VASP, PBE relaxation, 5 runs (spin-polarised): from 68 s (4 atoms, 432 k-points, 3 steps) to 6.7 min (8 atoms, 216 k-points, 4 steps) on 16 vCPUs (AMD EPYC), summing to 15 min.", "VASP, PBE relaxation (16 atoms, 108 k-points, spin-polarised, 5 steps): 13 min on 32 vCPUs (AMD EPYC).", "VASP, PBE single point with band energies (4 atoms, 14×14×14 k-mesh, bands at 96 k-points, spin-polarised): 68 s on 16 vCPUs (AMD EPYC).", "Together these used 18 vCPU-hours."]}}